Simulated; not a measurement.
{"formula": "SrFe2In3", "space_group": "Cmcm", "property": "electric field gradients and quadrupole couplings", "method": {"name": "r²SCAN", "program": "dft", "known_error": "These runs use the DFT code's usual PAW data, as the ground state did."}, "notes": ["The gradients are for atoms at rest. Vzz is the tensor's principal value of largest size. A coupling is the size of eQVzz/h, for the isotope's tabulated quadrupole moment Q (Stone, IAEA, INDC(NDS)-0833, 2021). A site's number counts its element's sites in the structure's order.", "Spin–orbit coupling is left out, which can move the gradients at and beside In. In our tests it moved some heavy elements' by next to nothing, and Bi's in Bi₂Se₃ by over half.", "The gradients are those of the magnetic state, whose order, uneven filling of the orbitals or slight distortion can give a site a gradient or an asymmetry that the structure's symmetry forbids. Where it makes a site's atoms differ, the largest is given. An NQR line leaves out the hyperfine field of that order, which would split it.", "The remaining notes are on the crystal's structure and ground state.", "r²SCAN puts the magnetic metals Cr, Fe and Co too low in energy beside many of their compounds, so one that has been made can seem unstable, most of all where that element is among its competing phases.", "r²SCAN can give a metal moments that are too large, or that the real one lacks, and can choose the wrong order."], "caution": "Some of these results are doubtful; see the notes after them.", "structure": {"cell": {"a": 11.148, "b": 8.974, "c": 5.475}, "sites": [["Sr", "4c", 0, 0.1693, 0.25], ["Fe", "8e", 0.291, 0, 0], ["In", "4c", 0, 0.5588, 0.25], ["In", "8g", 0.1942, 0.776, 0.25]], "relaxed_in": "r²SCAN", "starting_structure": "a guess, made by putting other elements into a known structure and scaling its cell"}, "values": {"sites": {"Sr": {"Vzz_1e21_V_per_m2": -3.74, "asymmetry": 0.09, "isotope": "87Sr", "quadrupole_coupling_size_MHz": 27.6, "highest_NQR_line_MHz": 4.6}, "Fe": {"Vzz_1e21_V_per_m2": -5.38, "asymmetry": 0.72}, "In1": {"Vzz_1e21_V_per_m2": -10.9, "asymmetry": 0.79, "Vzz_axis": "along a", "isotope": "115In", "quadrupole_coupling_size_MHz": 203, "highest_NQR_line_MHz": 32.0}, "In2": {"Vzz_1e21_V_per_m2": -14.5, "asymmetry": 0.49, "Vzz_axis": "at 35° to its shortest bond (to Fe)", "isotope": "115In", "quadrupole_coupling_size_MHz": 271, "highest_NQR_line_MHz": 44.3}}}, "ground_state": {"method": "r²SCAN", "program": "dft", "energy_above_hull_meV_per_atom": 249, "magnetic_order": "antiferromagnetic"}, "notes_on_the_results": {"notes": ["At Sr and Fe, a coarser mesh of k-points may change the gradient by up to a quarter, or by 0.04 × 10²¹ V/m² where it is small."]}, "run_times": {"this_property": ["r²SCAN single point with electric field gradients (12 atoms, 686 k-points, spin-polarised): 3.0 min on 16 vCPUs (Intel Xeon).", "r²SCAN single point with electric field gradients on a coarser k-mesh as a check (12 atoms, 336 k-points, spin-polarised): 9.7 min on 4 vCPUs (Intel Xeon).", "Together these used 86 vCPU-minutes."]}}